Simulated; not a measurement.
{"formula": "Li2ZnF4", "space_group": "C2/m", "property": "refractive index and optical absorption", "method": {"name": "r²SCAN by independent particles, moved to HSE06's gap, without excitons, local fields, phonons or spin–orbit coupling", "program": "dft", "known_error": "In our tests on 54 crystals with direct gaps over 1.2 eV, it missed the refractive index measured below the gap by 3% on average, while Abbe numbers were about a quarter too high, and absorption near the edge was often only half the measured."}, "notes": ["The onsets rest on HSE06's gap, which is too narrow in such halides, and leave out excitons, which lower a real edge and so take back part of that error. In our tests on five, that gap lay from 1.5 eV under the measured edge of absorption to 0.3 above it.", "The remaining notes are on the crystal's structure and ground state.", "The gap of a halide in r²SCAN is typically 25 to 35% too narrow, by our tests."], "caution": "The crystal's structure or ground state is in some doubt; see the notes after the results.", "structure": {"cell": {"a": 10.639, "b": 3.148, "c": 4.928, "beta": 106.27}, "sites": [["Li", "4i", 0.3456, 0, 0.4589], ["Zn", "2a", 0, 0, 0], ["F", "4i", 0.157, 0, 0.338], ["F", "4i", 0.4336, 0, 0.1902]], "relaxed_in": "r²SCAN", "starting_structure": "a calculated one from the Alexandria database"}, "values": {"refractive_index_at_long_wavelengths": 1.38, "electronic_permittivity": 1.92, "refractive_index_at_589_nm": 1.39, "refractive_index_at_589_nm_by_polarisation": {"at 19° from a": 1.38, "at 35° from c": 1.39, "along b": 1.4}, "birefringence_at_long_wavelengths": 0.021, "birefringence_at_589_nm": 0.022, "abbe_number": 100, "onset_of_direct_absorption_at_1_per_μm_eV": 8.33, "onset_above_band_gap_eV": 0.7, "onset_of_direct_absorption_at_10_per_μm_eV": 9.19, "direct_absorption_at_589_nm_per_μm": 0, "efficiency_of_an_ideal_solar_cell_0.5_μm_thick_by_direct_absorption_percent": 0.0}, "ground_state": {"method": "r²SCAN", "program": "dft", "energy_above_hull_meV_per_atom": 26, "magnetic_order": "none"}, "notes_on_the_results": {"notes": ["Every transition is moved up by 1.78 eV, which makes the least direct gap 7.68 eV, as in HSE06. The band gap in HSE06 is 7.63 eV, and without phonons nothing is absorbed between the two.", "The transition across r²SCAN's least direct gap, at Γ, is forbidden or nearly so: its Kane energy 2|p|²/m is under 0.01 eV. The first transition at that point whose mean Kane energy is 1 eV or more lies 1.15 eV higher.", "Direct absorption that is under 1 per μm, but can still matter in a thick piece, begins at the least direct gap of 7.68 eV.", "Some polarisation reaches 1 per μm at 8.24 eV, and at 8.82 eV all of them do, a spread of 0.58 eV. The first polarisation lies at 47° from c and the last at 37° from a, 84° apart.", "Up to 15 eV, the mean ε₂, smoothed by 0.1 eV, has peaks of 1.1 at 10.9 eV and 1.4 at 14.3 eV.", "The remaining notes are on the crystal's structure and ground state.", "Learned potentials relaxed some other structures of this formula and put them higher, and DFT didn't calculate them, so one may still be lower."]}, "run_times": {"this_property": ["HSE06 single point with band energies (7 atoms, 72 k-points, bands at 5 k-points): 7 s on 16 vCPUs (Intel Xeon).", "r²SCAN single point with independent-particle optics (7 atoms, 225 k-points, 44 bands, k·p interpolation between the k-points): 41 s on 4 vCPUs (Intel Xeon).", "r²SCAN single point with independent-particle optics (7 atoms, 225 k-points, 1 k-point for the optics, 14 empty bands): 9 s on 4 vCPUs (Intel Xeon).", "Together these used 5.2 vCPU-minutes."]}}